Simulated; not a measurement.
{"formula": "Cs2Hg2SnI4", "space_group": "I4/mmm", "property": "electric field gradients and quadrupole couplings", "method": {"name": "r²SCAN+rVV10", "program": "dft", "known_error": "These runs use's own PAW data, which differ from the ground state's."}, "notes": ["The gradients are for atoms at rest. Vzz is the tensor's principal value of largest size. A coupling is the size of eQVzz/h, for the isotope's tabulated quadrupole moment Q (Stone, IAEA, INDC(NDS)-0833, 2021).", "Spin–orbit coupling is left out, which can move the gradients at and beside Hg, Sn and I. In our tests it moved some heavy elements' by next to nothing, and Bi's in Bi₂Se₃ by over half.", "We haven't compared a gradient at Hg with measurement, so the known error doesn't cover it."], "caution": "Some of these results are doubtful; see the notes after them.", "values": {"sites": {"Cs": {"Vzz_1e21_V_per_m2": 2.91, "asymmetry": 0.0, "isotope": "133Cs", "quadrupole_coupling_size_MHz": 0.241, "highest_NQR_line_MHz": 0.052}, "Hg": {"Vzz_1e21_V_per_m2": -13.6, "asymmetry": 0.0, "Vzz_axis": "along c (along its bonds to Hg and Sn)", "isotope": "201Hg", "quadrupole_coupling_size_MHz": 127, "highest_NQR_line_MHz": 63.6}, "Sn": {"Vzz_1e21_V_per_m2": -9.82, "asymmetry": 0.0}, "I": {"Vzz_1e21_V_per_m2": 24.5, "asymmetry": 0.09, "isotope": "127I", "quadrupole_coupling_size_MHz": 408, "highest_NQR_line_MHz": 122}}}, "structure": {"cell": {"a": 9.04, "c": 8.928}, "sites": [["Cs", "4d", 0, 0.5, 0.25], ["Hg", "4e", 0, 0, 0.332], ["Sn", "2a", 0, 0, 0], ["I", "8h", 0.2443, 0.2443, 0]], "relaxed_in": "r²SCAN+rVV10", "starting_structure": "a calculated one from the Alexandria database"}, "ground_state": {"method": "r²SCAN+rVV10", "program": "dft", "energy_above_hull_meV_per_atom": 31, "magnetic_order": "none"}, "notes_on_the_results": {"notes": ["At Cs, Sn and I, a coarser mesh of k-points may change the gradient by up to a quarter, or by 0.04 × 10²¹ V/m² where it is small.", "The remaining notes are on the crystal's structure and ground state.", "The ground state's bands, in r²SCAN+rVV10, touch or overlap only slightly, and that functional can close a real gap."]}, "run_times": {"this_property": ["r²SCAN+rVV10 single point with electric field gradients (9 atoms, 1,215 k-points): 2.6 min on 4 vCPUs (Intel Xeon).", "r²SCAN+rVV10 single point with electric field gradients on a coarser k-mesh as a check (9 atoms, 8×8×8 k-mesh): 54 s on 4 vCPUs (Intel Xeon).", "Together these used 14 vCPU-minutes."]}}